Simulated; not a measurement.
{"formula": "Cs2NaScBi2", "space_group": "Ibam", "property": "Bader charges", "method": {"name": "r²SCAN+rVV10, with Bader's analysis of the density", "program": "our DFT code", "known_error": "In our tests on over 100 crystals, our DFT code's and VASP's mean charges of an element differed by 0.01 e in the median, and by about 0.3 e at most, in perchlorates, where our DFT code's match a calculation with all the electrons."}, "notes": ["A Bader charge is not an oxidation state: in a salt it's usually smaller, and in an alloy it also counts how the atoms share the space.", "Our own script averages the atoms' charges, and gives any maximum of the density on a bond between two like atoms of a non-metal or metalloid to those atoms.", "The values leave out spin–orbit coupling.", "The remaining notes are on the crystal's structure and ground state.", "With spin–orbit coupling a gap in r²SCAN+rVV10 is usually too narrow, so it needn't be nearer the real one than the gap without."], "caution": "The crystal's structure or ground state is in some doubt; see the notes after the results.", "structure": {"cell": {"a": 7.522, "b": 17.432, "c": 7.4}, "sites": [["Cs", "8j", 0.2185, 0.1781, 0], ["Na", "4a", 0, 0, 0.25], ["Sc", "4b", 0.5, 0, 0.25], ["Bi", "8j", 0.2166, 0.4075, 0]], "relaxed_in": "r²SCAN+rVV10", "starting_structure": "a calculated one from the Alexandria database"}, "values": {"mean_charges_e": {"Cs": 0.68, "Na": 0.78, "Sc": 1.51, "Bi": -1.83}, "mean_basin_volumes_Å3": {"Cs": 44.0, "Na": 11.2, "Sc": 14.8, "Bi": 63.7}}, "ground_state": {"method": "r²SCAN+rVV10", "program": "our DFT code", "energy_above_hull_meV_per_atom": 0, "magnetic_order": "none"}, "notes_on_the_results": {"notes": ["The remaining notes are on the crystal's structure and ground state.", "Spin–orbit coupling narrows the gap in r²SCAN+rVV10 little, if at all. In our tests on such compounds of Pb, Bi or Po, that gap was typically 20 to 30% narrower than HSE06's, which may itself be too wide."]}, "run_times": {"this_property": ["Our DFT code, r²SCAN+rVV10 single point with Bader charges (12 atoms, 75 k-points): 44 s on 4 vCPUs (Intel Xeon)."]}}